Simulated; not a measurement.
{"formula": "C24H36N2NiO8", "space_group": "P1", "property": "band gap", "method": {"name": "HSE06, without phonons or spin–orbit coupling", "program": "dft", "known_error": "In our tests on 44 magnetic insulators of 3d metals, HSE06 missed the measured gap, mostly an edge of absorption, by 0.7 eV on average, and was usually too wide."}, "notes": ["The least direct gap is taken within one spin.", "Excitations within a partly filled d shell can absorb light far below this gap.", "The remaining notes are on the crystal's structure and ground state.", "r²SCAN+rVV10 can choose the wrong magnetic order, or give one to a crystal that really has none."], "caution": "The crystal's structure or ground state is in some doubt; see the notes after the results.", "values": {"band_gap_eV": 4.97, "gap_type": "between opposite spins", "valence_top_at": "Γ", "conduction_bottom_at": "Γ", "least_direct_gap_eV": 5.08, "least_direct_gap_at": "Γ"}, "structure": {"cell": {"a": 7.108, "b": 8.546, "c": 10.73, "alpha": 70.83, "beta": 83, "gamma": 84.66}, "sites": [["N", "1a", -0.0085, -0.0081, 0.0009], ["N", "1a", 0.2374, 0.4364, 0.7627], ["H", "1a", -0.0101, 0.8543, 0.2052], ["H", "1a", 0.0471, 0.6187, 0.8077], ["H", "1a", 0.1719, 0.6262, 0.5859], ["H", "1a", 0.1691, 0.8482, 0.9041], ["H", "1a", 0.2098, 0.5222, 0.9266], ["H", "1a", 0.2404, 0.4682, 0.4323], ["H", "1a", 0.2884, 0.6725, 0.7728], ["H", "1a", 0.266, 0.7271, 0.1101], ["H", "1a", 0.2856, 0.9495, 0.6654], ["H", "1a", 0.2891, 0.2834, 0.5604], ["H", "1a", 0.342, 0.1931, 0.0698], ["H", "1a", 0.341, 0.8294, 0.2114], ["H", "1a", 0.3713, 0.9197, 0.0358], ["H", "1a", 0.4415, 0.4506, 0.5158], ["H", "1a", 0.4428, 0.1379, 0.2483], ["H", "1a", 0.4846, 0.394, 0.8572], ["H", "1a", 0.5225, 0.0648, 0.4784], ["H", "1a", 0.5288, 0.4683, 0.6837], ["H", "1a", 0.548, 0.5174, 0.024], ["H", "1a", 0.5849, 0.8138, 0.3472], ["H", "1a", 0.6337, 0.7501, 0.8187], ["H", "1a", 0.6331, 0.6513, 0.1886], ["H", "1a", 0.6369, 0.9356, 0.7334], ["H", "1a", 0.7468, 0.5158, 0.9626], ["H", "1a", 0.7103, 0.9982, 0.9571], ["H", "1a", 0.731, 0.955, 0.1269], ["H", "1a", 0.7372, 0.7135, 0.5558], ["H", "1a", 0.8224, 0.3861, 0.246], ["H", "1a", 0.8437, 0.2257, 0.7156], ["H", "1a", 0.8843, 0.4964, 0.7135], ["H", "1a", 0.8817, 0.9718, 0.3928], ["H", "1a", 0.9428, 0.9082, 0.8455], ["H", "1a", 0.9727, 0.2835, 0.4572], ["H", "1a", 0.9601, 0.9008, 0.6216], ["H", "1a", 0.9533, 0.1552, 0.1693], ["H", "1a", 0.9633, 0.7467, 0.9985], ["Ni", "1a", 0.104, 0.2191, 0.8799], ["C", "1a", 0.019, 0.8648, 0.934], ["C", "1a", 0.0235, 0.9906, 0.4112], ["C", "1a", 0.0683, 0.9504, 0.5409], ["C", "1a", 0.0838, 0.9383, 0.1283], ["C", "1a", 0.0956, 0.095, 0.1673], ["C", "1a", 0.157, 0.0573, 0.3042], ["C", "1a", 0.172, 0.4905, 0.6252], ["C", "1a", 0.1937, 0.5712, 0.8207], ["C", "1a", 0.2488, 0.9765, 0.5652], ["C", "1a", 0.2774, 0.8489, 0.1195], ["C", "1a", 0.2945, 0.4177, 0.5293], ["C", "1a", 0.3372, 0.0839, 0.3293], ["C", "1a", 0.3825, 0.0428, 0.4593], ["C", "1a", 0.4411, 0.3863, 0.7653], ["C", "1a", 0.4783, 0.2057, 0.7715], ["C", "1a", 0.6734, 0.6993, 0.3688], ["C", "1a", 0.6974, 0.6081, 0.2813], ["C", "1a", 0.7344, 0.2115, 0.0092], ["C", "1a", 0.7592, 0.6431, 0.4866], ["C", "1a", 0.7866, 0.0296, 0.0274], ["C", "1a", 0.8052, 0.4583, 0.3136], ["C", "1a", 0.87, 0.4944, 0.5179], ["C", "1a", 0.8904, 0.401, 0.4315], ["C", "1a", 0.9662, 0.4397, 0.6441], ["O", "1a", 0.2042, 0.2121, 0.0629], ["O", "1a", 0.3427, 0.1111, 0.8195], ["O", "1a", 0.5711, 0.2492, 0.052], ["O", "1a", 0.6466, 0.5937, 0.9816], ["O", "1a", 0.6404, 0.1552, 0.7354], ["O", "1a", 0.6544, 0.8236, 0.7277], ["O", "1a", 0.8574, 0.3169, 0.9493], ["O", "1a", 0.976, 0.2626, 0.7047]], "relaxed_in": "r²SCAN+rVV10", "starting_structure": "a measured one from the Crystallography Open Database"}, "ground_state": {"method": "r²SCAN+rVV10", "program": "dft", "energy_above_hull_meV_per_atom": 135, "band_gap_eV": 2.86, "magnetic_order": "ferromagnetic", "kind_of_order_is_decided_in_this_method": false}, "notes_on_the_results": {"notes": ["The valence top is in the majority spin, and the conduction bottom in the other.", "The remaining notes are on the crystal's structure and ground state.", "Its volume ends 7% smaller than in the measured structure from which it began. The calculation leaves out thermal and zero-point expansion.", "The magnetic order is undecided, since the lowest states are too close to rank with confidence. The spins lie 7.1 Å or more apart and hardly couple, so they would be paramagnetic at all but the lowest temperatures."]}, "run_times": {"this_property": ["HSE06 single point with band energies (71 atoms, 18 k-points, bands at 6 k-points, spin-polarised): 2.5 min on 32 vCPUs (Intel Xeon)."]}}